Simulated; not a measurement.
{"formula": "LaMgCu2Zn2", "space_group": "P-3m1", "property": "Bader charges", "method": {"name": "r²SCAN, with Bader's analysis of the density", "program": "our DFT code", "known_error": "In our tests on over 100 crystals, our DFT code's and VASP's mean charges of an element differed by 0.01 e in the median, and by about 0.3 e at most, in perchlorates, where our DFT code's match a calculation with all the electrons."}, "notes": ["A Bader charge is not an oxidation state: in a salt it's usually smaller, and in an alloy it also counts how the atoms share the space.", "Our own script averages the atoms' charges, and gives any maximum of the density on a bond between two like atoms of a non-metal or metalloid to those atoms.", "Electrons between the atoms, as in an electride, count as an atom's unless the density has a maximum there."], "structure": {"cell": {"a": 4.301, "c": 6.981}, "sites": [["La", "1a", 0, 0, 0], ["Mg", "1b", 0, 0, 0.5], ["Cu", "2d", "1/3", "2/3", 0.3121], ["Zn", "2d", "1/3", "2/3", 0.6916]], "relaxed_in": "r²SCAN", "starting_structure": "a calculated one from the Alexandria database"}, "values": {"mean_charges_e": {"La": 1.48, "Mg": 1.55, "Cu": -0.9, "Zn": -0.62}, "mean_basin_volumes_Å3": {"La": 24.3, "Mg": 6.0, "Cu": 20.5, "Zn": 20.2}}, "ground_state": {"method": "r²SCAN", "program": "our DFT code", "energy_above_hull_meV_per_atom": 39, "magnetic_order": "none"}, "run_times": {"this_property": ["Our DFT code, r²SCAN single point with Bader charges (6 atoms, 972 k-points): 23 s on 4 vCPUs (AMD EPYC)."]}}